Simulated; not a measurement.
{"formula": "Ti11Rh4Zn9", "space_group": "Cmmm", "property": "magnetic ground state among collinear orders", "method": {"name": "r²SCAN", "program": "dft", "known_error": "On metals with no moment on V to Ni or in an f shell in our tests, it told rightly whether a magnet has a net moment or is an antiferromagnet in 4 of 7, gave moments to 7 of 18 that have no magnetic order, and made weak magnets' moments several times too large. Its competing phases and elements may have used any of our builds. Put on one zero, their energies agreed within 0.13 meV per atom in nine of ten, but about one magnetic run in fifty ended in another state."}, "notes": ["The moments are spins alone, and a site's is that within a sphere whose radius is about 0.4 of its atom's shortest bond.", "A label such as Ti1 counts that element's sites, in the structure's order.", "r²SCAN can give a metal moments that are too large, or that the real one lacks, and can choose the wrong order."], "caution": "Some of these results are doubtful; see the notes after them.", "values": {"magnetic_order": "ferromagnetic", "kind_of_order_is_decided_in_this_method": true, "net_moment_μB_per_formula_unit": 2.76, "magnetisation_T": 0.087, "site_moments_μB": {"Ti1": 0.55, "Ti2": -0.06, "Ti3": 0.98, "Ti5": -0.05}, "spin_polarisation_at_fermi_level_percent": -3, "list_of_orders": [{"order": "parallel spins", "energy_meV_per_magnetic_atom": 0}, {"order": "spins opposed in none of the Ti1–Ti1 pairs at 2.99 Å and half of the Ti3–Ti3 pairs at 7.35 Å", "energy_meV_per_magnetic_atom": 5.9}, {"order": "spins opposed in none of the Ti5–Ti5 pairs at 2.93 Å, all of the Ti1–Ti1 pairs at 2.99 Å and none of the Ti3–Ti3 pairs at 7.35 Å (0.3 to 0.8 μB on Ti)", "energy_meV_per_magnetic_atom": 13.3}, {"order": "spins opposed in all of the Ti5–Ti5 pairs at 2.93 Å, all of the Ti1–Ti1 pairs at 2.99 Å and all of the Ti3–Ti3 pairs at 7.35 Å", "energy_meV_per_magnetic_atom": 18.7}]}, "structure": {"cell": {"a": 12.838, "b": 19.332, "c": 2.987}, "sites": [["Ti", "2a", 0, 0, 0], ["Ti", "4g", 0.2947, 0, 0], ["Ti", "4i", 0, 0.1573, 0], ["Ti", "4i", 0, 0.3641, 0], ["Ti", "8p", 0.2328, 0.1751, 0], ["Rh", "8q", 0.155, 0.3973, 0.5], ["Zn", "2c", 0.5, 0, 0.5], ["Zn", "8q", 0.1037, 0.2609, 0.5], ["Zn", "8q", 0.1403, 0.071, 0.5]], "relaxed_in": "r²SCAN", "starting_structure": "a calculated one from the Alexandria database"}, "ground_state": {"method": "r²SCAN", "program": "dft", "energy_above_hull_meV_per_atom": 47}, "notes_on_the_results": {"notes": ["By their coarse meshes of k-points, the list's energies can be several meV off.", "The polarisation is averaged over about 0.1 eV, and is negative since it favours the minority spin.", "This is the lowest state found from 16 collinear starts. The list's distances and energies, per magnetic atom, are from rougher runs with fewer k-points, on the structure relaxed from parallel spins. With the full k-points, and relaxed only where that promised a gain, the best other state lies 5.8 meV per magnetic atom higher. The list leaves out further states, from +13.4 up. The atoms that count as magnetic here are 3/11 of the Ti."]}}